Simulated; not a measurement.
{"property": "capture of carriers at a defect's level", "host": "α-quartz SiO₂", "formula": "SiO2", "space_group": "P3_221", "defect": "C on a site of Si next to an interstitial O", "symbol": "C_Si–O_i", "level": "(+2/+1)", "series": ["Capture at the levels of C_Si–O_i in α-quartz SiO₂", "Capture at the (+2/+1) level of C_Si in α-quartz SiO₂, alone and with a neighbouring defect", "Capture at the (+2/+1) level of O_i in α-quartz SiO₂, alone and with a neighbouring defect"], "method": "Every value is calculated by DFT, and not measured, in our plane-wave PAW DFT code. Each is under its method's name: the screened hybrid HSE06; DD-r²SCAN, which is r²SCAN with a share of 1/ε∞ = 0.417 of unscreened exact exchange; the middle-range hybrid HISS; or plain r²SCAN, whose gap is too narrow. The cell has 144 sites, on r²SCAN's lattice, with one mean-value k-point and smooth cutoffs centred on 510 eV (HSE06 and HISS) and 540 eV (DD-r²SCAN and r²SCAN). Each charge's start came from a search of many sites, shapes and spins in r²SCAN and HSE06, on an earlier build. HSE06 relaxed those starts. To find two states that a downhill path joins, one charge's structure is then given the other charge and relaxed. Each method relaxed both states at those spins, and followed each along the line through the minima, with closed shells kept unpolarised. Lower electronic states were searched for at both minima's structures, and not at the other points. The points take a looser SCF tolerance than the default, which moved a test's energy by under 0.2 meV. Where the carrier leaves its orbital on the defect, the difference of the two curves is extended as a straight line. Levels have Kumagai and Oba's correction (Phys. Rev. B 89, 195205), and count from that method's own band edges. The ions beyond the cell are added, as a second vibration that a point charge displaces, to the relaxation energies, Huang–Rhys factors, light, barriers and cross-sections. Cross-sections follow Alkauskas, Yan and Van de Walle (Phys. Rev. B 90, 075202), on each method's anharmonic curves. All take HSE06's electron–phonon coupling with the bands within 26 meV of the edge, uncorrected for the cell's charge, and a point charge's Sommerfeld factor at HSE06's harmonic mean mass. That analysis is by our own code. There is no spin–orbit coupling, dispersion term, vibrational entropy or narrowing of the gap by vibrations.", "lab_check": {"result": "This kind missed most of the marks that were set before it was compared with measurements. Only its levels passed. The figures are HSE06's, mostly for Si, Ge and GaN, and no gate oxide or silicon nitride was checked.", "levels": "Passed in HSE06 and DD-r²SCAN, and missed in the other two. 55 of 57 were found, and missed by 0.13 eV on average (10% of the gap), and by up to 0.67. DD-r²SCAN's missed by 0.13, HISS's by 0.18 and r²SCAN's by 0.28. Differences within a host missed by 0.14 eV, which is 90% of their mean size, though those over 0.2 eV had the right sign in 93% of pairs. The only three in oxides (Ga₂O₃ and ZnO) were all about 0.4 eV too shallow (34 to 71% of their depth). HSE06's gaps of GaN and AlN are 8% too narrow, and the other hybrids' 5 to 16% too wide. Oxides' gaps may be further off.", "relaxation_energies": "Missed. 20 were too large by 0.17 eV on average (53% of the measured mean), as an offset and not a factor, and the other hybrids' were larger still. In GaN about 0.07 eV of that comes from how the measured ones are defined. Changes within a host were good to 28%, and those over 0.1 eV had the right sign in 96% of pairs. Ten phonon energies were 37% too low, largely as they leave out the ions beyond the cell.", "light": "Missed. All 16 energies were too low, by 0.45 eV on average (17%; DD-r²SCAN's missed by 12% and HISS's by 11%) and by up to 1.3 in ZnO, though changes over 0.2 eV within a host all had the right sign. Ten widths in GaN were within 11% on average, but their order was unreliable.", "cross_sections": "Missed badly. 30 of 44 got a value. The 16 that release under three times their relaxation energy were off by a median factor of 10, and by up to 10⁵. The other 14 were off by a median factor of about 6,000, and by up to 10¹⁰ or more, nearly all too low, as were all 7 at attractive centres.", "barriers": "Missed. The cross-sections' own had a value for only 11, which missed by 0.02 eV on average, or as much as their size. Of the 16 classical barriers on the curves, 8 were under 0.1 eV, and the rest were 0.12 to 2.3 eV. So a high barrier or a small cross-section here doesn't show that the real capture is slow."}, "known_error": "A random sample, of 69 levels of 25 defects, was repeated in HSE06 in a cell about twice as large, at one k-point. In gaps over 2 eV the levels moved by 0.3% of the gap on average, the relaxation energies by 1.5% of their mean and the barriers by 5% of theirs. In narrower gaps those were 1.3%, 7% and 27%, the last mostly in a few cases. Cross-sections typically moved under twofold, but at worst by over 10⁵ (in Ge). By the later, fuller set of those repeats, about one in nine distances between the minima, and one in seven Huang–Rhys factors, moved by 10% or more. Searching 26 crossings in all coordinates changed their barriers by about 20% of their mean, and lowered 5 by over 0.1 eV. In a small cell, VASP's HSE06 repeated 172 sums of the two relaxation energies to 0.3% of their mean in the wider gaps, and to 0.5% in the narrower. In one more it ended in another electronic state, and was 55% higher. A barrier that rests on an extended curve is rough. Searching 61 defects again, with three times the random moves, found a lower state at 7 of their 183 stable charges (4%).", "definitions": "Q is the mass-weighted distance along the straight line from the higher charge's minimum (x = 0) to the lower's (x = 1). A charge's relaxation energy is its energy at the other's structure above its own minimum. Its phonon energy is from the cell's curvature along Q about that minimum, and its Huang–Rhys factor counts the phonons in its relaxation. A barrier on the curves is the least classical energy at which the two states meet, with the carrier at its band's edge. Tunnelling or a crossing off the line can make a real activation energy far lower, and a repulsive centre's field adds to it. Marcus's is (released − λ)²/4λ, for the mean relaxation energy λ, where the two are within twofold. A capture is inverted if it releases more than the final charge's relaxation energy. Light's energies are vertical ones, between the level and that band's edge. They're given where they lie in the gap and both charges keep the carrier on the defect, and don't show that it glows. A width is at half height, for a Gaussian. It takes one vibration along the line for all those in the cell, and so is narrower than they would give wherever soft and stiff ones both take part. A cross-section is for direct capture by many phonons alone, into one final structure, and is the coefficient over √(3kT/m), with the density-of-states mass. It leaves out capture through excited or hydrogen-like states, other vibrations, Auger capture and light, so a real one can be far larger. The carrier is taken to be in its band, though many oxides trap holes by themselves. A host's atom between the sites, with an empty site beside it, has sometimes just swung aside by about 1 Å, with its bonds whole. A small v is a vacancy.", "notes_with_values_in_HSE06_unless_they_name_another_method": ["Some of these results are doubtful; see the notes after them."], "band_gap_eV": {"HSE06": 7.82, "DD-r²SCAN": 10.58, "HISS": 8.97, "r²SCAN": 6.61}, "level_above_valence_band_eV": {"HSE06": 0.65, "DD-r²SCAN": 2.21, "HISS": 1.16, "r²SCAN": -0.15}, "distance_between_the_minima_u½Å": {"HSE06": 2.5, "DD-r²SCAN": 2.62, "HISS": 2.57, "r²SCAN": 2.42}, "longest_move_of_an_atom_Å": {"HSE06": 0.31, "DD-r²SCAN": 0.32, "HISS": 0.32, "r²SCAN": 0.28}, "part_of_each_relaxation_energy_from_ions_beyond_the_cell_eV": 0.33, "states": [{"charge": 2, "net_spin_μB": 2, "structure_in_HSE06": "One C lies 0.81 Å from a 4-fold site of Si, with 3 O at 1.27 to 1.28 Å. One O lies between the sites, with 1 O at 1.20 Å. Those two atoms are 2.83 Å apart.", "relaxation_is_a_rough_one_from_an_extended_curve_in": "HSE06 and r²SCAN", "relaxation_energy_eV": {"HSE06": 1.52, "DD-r²SCAN": 1.75, "HISS": 1.7, "r²SCAN": 1.09}, "phonon_energy_meV": {"HSE06": 38, "DD-r²SCAN": 39, "HISS": 39, "r²SCAN": 32}, "Huang_Rhys_factor": {"HSE06": 34.0, "DD-r²SCAN": 39.0, "HISS": 38.0, "r²SCAN": 27.0}}, {"charge": 1, "net_spin_μB": 1, "structure_in_HSE06": "One C lies 0.79 Å from a 4-fold site of Si, with 3 O at 1.27 to 1.28 Å. One O lies between the sites, with 1 O at 1.32 Å. Those two atoms are 2.74 Å apart.", "relaxation_energy_eV": {"HSE06": 1.9, "DD-r²SCAN": 2.09, "HISS": 2.05, "r²SCAN": 1.64}, "phonon_energy_meV": {"HSE06": 50, "DD-r²SCAN": 51, "HISS": 51, "r²SCAN": 47}, "Huang_Rhys_factor": {"HSE06": 34.0, "DD-r²SCAN": 37.0, "HISS": 36.0, "r²SCAN": 30.0}}], "electron_capture": {"reaction": "C_Si–O_i(+2) + e⁻ → C_Si–O_i(+1)", "centre": "attractive", "energy_released_eV": {"HSE06": 7.18, "DD-r²SCAN": 8.37, "HISS": 7.81, "r²SCAN": 6.76}, "barrier_rests_on_an_extended_curve_in": "HSE06, DD-r²SCAN, HISS and r²SCAN", "barrier_on_the_curves_eV": {"HSE06": "over 2.5", "DD-r²SCAN": "over 2.5", "HISS": "over 2.5", "r²SCAN": "over 2.5"}, "Marcus's_barrier_eV": {"HSE06": "over 2.5", "DD-r²SCAN": "over 2.5", "HISS": "over 2.5", "r²SCAN": "over 2.5"}, "emitted_light_eV": {"HSE06": 5.28, "DD-r²SCAN": 6.28, "HISS": 5.76, "r²SCAN": 5.12}, "its_width_at_0_K_eV": {"HSE06": 0.79, "DD-r²SCAN": 0.82, "HISS": 0.82, "r²SCAN": 0.75}, "absorbed_light_that_frees_the_carrier_eV": {"DD-r²SCAN": 10.12}, "doubts_on_the_cross_section": "In HSE06 the capture releases over three times its relaxation energy, where one vibration gives far too little, and other routes usually take over. An attractive centre often captures much faster through its hydrogen-like states.", "direct_multiphonon_cross_section_at_300_K_cm²": {"HSE06": "under 1e-24", "DD-r²SCAN": "under 1e-24", "HISS": "under 1e-24", "r²SCAN": "under 1e-24"}, "in_HSE06": {"coupling_eV_per_u½Å": 0.04, "coupling_taken_at": "C_Si–O_i(+2)", "Sommerfeld_factor_at_300_K": 51.0}}, "hole_capture": {"reaction": "C_Si–O_i(+1) + h⁺ → C_Si–O_i(+2)", "centre": "repulsive", "energy_released_eV": {"HSE06": 0.65, "DD-r²SCAN": 2.21, "HISS": 1.16, "r²SCAN": -0.15}, "barrier_rests_on_an_extended_curve_in": "r²SCAN", "barrier_on_the_curves_eV": {"DD-r²SCAN": 0.04, "HISS": 0.05}, "Marcus's_barrier_eV": {"HSE06": 0.17, "DD-r²SCAN": 0.01, "HISS": 0.07, "r²SCAN": 0.42}, "emitted_light_eV": {"DD-r²SCAN": 0.46}, "absorbed_light_that_frees_the_carrier_eV": {"HSE06": 2.54, "DD-r²SCAN": 4.3, "HISS": 3.21, "r²SCAN": 1.49}, "no_cross_section": "No usable electron–phonon coupling was obtained."}, "agreement_between_methods": {"the_level_lies": {"in the gap's lower half": "HSE06, DD-r²SCAN and HISS", "outside the gap": "r²SCAN"}, "the_lower_barrier_on_the_curves_is": {"the hole's": "HSE06, DD-r²SCAN, HISS and r²SCAN"}, "the_electron's_capture_is": {"inverted": "HSE06, DD-r²SCAN, HISS and r²SCAN"}, "the_hole's_capture_is": {"not inverted": "HSE06, HISS and r²SCAN", "inverted": "DD-r²SCAN"}, "range_of_λ_among_the_hybrids_as_percent_of_its_mean": 12}, "atoms_in_HSE06": {"orbital_that_takes_the_carrier": "By Löwdin's projections at x = 0.5 and one k-point, which can make like atoms differ, it has 65% on O1 (mostly p) and 24% on O2 (mostly p), and 1% on the half of the atoms that is furthest from the defect.", "bonds_and_near_distances_that_change_most_Å_from_+2_to_+1": ["Si1–O2 1.969 → 1.694", "O2–O1 1.196 → 1.322", "Si1–O8 1.552 → 1.594", "O6–Si2 1.651 → 1.614", "Si3–O7 1.655 → 1.622", "Si1–O7 1.567 → 1.598"], "columns": "atom | place at x = 0, in Å from the defect's middle | move to x = 1, in Å | moments at x = 0 and 1, in μB | Bader charges likewise", "nearest_atoms": ["C1 | 0.44 1.12 0.74 | -0.01 -0.03 0.00 | 0.00 0.00 | 2.49 2.51", "O1 | -0.44 -1.12 -0.74 | 0.07 0.00 0.07 | 1.11 0.68 | 0.19 -0.15", "O2 | 0.62 -0.75 -1.15 | 0.07 0.15 -0.12 | 0.74 0.27 | -0.24 -0.72", "O3 | 0.08 1.87 -0.22 | -0.04 0.00 0.04 | 0.00 0.00 | -1.42 -1.42", "O4 | 1.69 1.01 0.95 | 0.00 -0.02 -0.02 | 0.01 0.00 | -1.39 -1.40", "O5 | -0.37 0.41 1.43 | 0.02 0.01 0.06 | 0.01 0.01 | -1.40 -1.41", "Si1 | 1.90 -2.08 -1.83 | -0.21 0.21 0.09 | 0.04 0.02 | 3.31 3.33", "O6 | 0.79 -3.04 -2.35 | -0.04 0.05 0.01 | 0.01 0.00 | -1.66 -1.67", "O7 | 2.59 -2.40 -0.46 | -0.09 0.03 0.01 | 0.01 0.00 | -1.65 -1.67", "O8 | 2.62 -1.13 -2.83 | 0.01 -0.04 0.01 | 0.01 0.00 | -1.65 -1.67", "Si2 | 0.54 -4.17 -3.54 | 0.01 0.06 0.04 | 0.00 0.00 | 3.35 3.35", "Si3 | 3.04 -3.83 0.26 | -0.04 0.06 -0.04 | 0.00 0.00 | 3.35 3.35"]}, "curves_in_HSE06": {"columns": "x | Q in u½Å | the cell's energy in eV above its own minimum, of C_Si–O_i(+2) | of C_Si–O_i(+1). Brackets mark a point that the curve leaves out, as one charge's electrons are changing their state there or before it, and a dash one that wasn't obtained.", "points": ["-1.69 | -4.22 | 2.565 | –", "-1.20 | -3.00 | 1.377 | (5.801)", "-0.76 | -1.91 | 0.583 | 4.221", "-0.35 | -0.88 | 0.130 | 2.687", "0.00 | 0.00 | 0.000 | 1.564", "0.25 | 0.62 | 0.070 | 0.921", "0.50 | 1.25 | 0.284 | 0.428", "0.75 | 1.87 | 0.648 | 0.112", "1.00 | 2.50 | (1.116) | 0.000", "1.28 | 3.20 | (1.650) | 0.158", "1.55 | 3.86 | (2.187) | 0.617", "1.81 | 4.52 | – | 1.416", "2.08 | 5.19 | – | 2.614"]}, "host_crystal": {"primitive_cell_Å": ["4.9192 0.0000 0.0000", "-2.4596 4.2602 0.0000", "0.0000 0.0000 5.4160"], "supercell_matrix": [[-2, 1, 0], [-2, -3, 0], [2, 1, 2]], "nearest_image_Å": 13, "means_over_directions_in_r²SCAN": {"optical_permittivity": 2.4, "static_permittivity": 4.5, "mean_longitudinal_optical_phonon_meV": 124}, "masses_of_one_band_and_valley_in_HSE06": {"electron": {"density_of_states": 0.49, "harmonic_mean": 0.49}, "hole": {"density_of_states": 4.2, "harmonic_mean": 3.0}}}, "notes_on_the_results": {"notes_with_values_in_HSE06_unless_they_name_another_method": ["The search for starts, in HSE06 or r²SCAN, met a state well under its own lowest C_Si–O_i(+2), at this charge or another, in which the host had rearranged further or another defect had formed. That state wasn't taken as a start.", "This C_Si–O_i(+1) lies 0.06 eV above the lowest that was found at that charge. The level between the two charges' lowest states is at 0.59 eV from the valence band's edge.", "In r²SCAN the level lies outside the gap, so one of the two charges would give up its carrier to a band.", "A level that involves a strongly relaxed state can depend on the cell. "]}, "run_times": ["HSE06 relaxation and search for lower electronic states in our DFT code, 3 runs (145 atoms): 20 to 27 s each on one H100.", "HSE06 in our DFT code: both charges' relaxations, the points of both curves, and the searches for lower electronic states (145 atoms): 176 s on one H100.", "HSE06 relaxation of the perfect supercell, and band edges in the primitive cell, in our DFT code (144 atoms): 15 s on one H200.", "HSE06 electron–phonon couplings with the band edges in our DFT code (145 atoms): 142 s on one H100.", "DD-r²SCAN in our DFT code: both charges' relaxations, the points of both curves, and the searches for lower electronic states (145 atoms): 256 s on one H100.", "DD-r²SCAN relaxation of the perfect supercell, and band edges in the primitive cell, in our DFT code (144 atoms): 14 s on one H200.", "HISS in our DFT code: both charges' relaxations, the points of both curves, and the searches for lower electronic states (145 atoms): 253 s on one H100.", "HISS relaxation of the perfect supercell, and band edges in the primitive cell, in our DFT code (144 atoms): 24 s on one H200.", "r²SCAN in our DFT code: both charges' relaxations, the points of both curves, and the searches for lower electronic states (145 atoms): 734 s on 32 vCPUs (Intel Xeon 6975P-C).", "r²SCAN relaxation of the perfect supercell, and band edges in the primitive cell, in our DFT code (144 atoms): 10 s on 32 vCPUs (AMD EPYC)."]}